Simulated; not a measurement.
{"formula": "Y3NS3", "space_group": "P2_1/c", "property": "relaxed structure and formation energy", "method": {"name": "r²SCAN", "program": "dft", "known_error": "On compounds other than oxides and halides in our tests, it missed measured formation enthalpies by 0.06 eV per atom and volumes by 1.6% on average. Its competing phases and elements may have used any of our builds. Put on one zero, their energies agreed within 0.13 meV per atom in nine of ten, but about one magnetic run in fifty ended in another state."}, "notes": ["A learned potential took the relaxation's first steps, and DFT finished it. No distortion of lower symmetry was looked for, except any that an order of spins or orbitals brings, so the crystal may be unstable against one.", "The hull is built from a list of measured and predicted phases of these elements, in the same method. Most of those were relaxed by a learned potential and then loosely by DFT, which in a few left the potential's cell as it was.", "In our tests the cohesive energies of 22 transition metals missed by 0.4 eV per atom on average, and a compound carries its elements' errors in proportion.", "A label such as Y1 counts that element's sites, in the structure's order.", "The formation energy is relative to hcp Y (ferromagnetic in r²SCAN, unlike the real metal; the moments lower that metal by about 40 meV per Y atom), N₂ molecules and orthorhombic S₈.", "The gap in r²SCAN is typically 20 to 30% too narrow, by our tests."], "caution": "Some of these results are doubtful; see the notes after them.", "values": {"formation_energy_eV_per_atom": -2.258, "energy_above_hull_meV_per_atom": 42, "cohesive_energy_eV_per_atom": 5.97, "band_gap_eV": 2.61, "gap_is_direct": false, "least_direct_gap_eV": 2.65, "density_g_per_cm3": 4.02, "volume_Å3_per_atom": 22.27, "magnetic_order": "none", "dimensions_of_bonding": 3, "is_polar": false, "nearest_neighbours_Å": {"Y–N": 2.17, "Y–S": 2.67}, "neighbours": {"Y1": "2 N at 2.23 and 2.27 Å (81° apart) and 4 S at 2.78 to 3.12 Å [distorted YN₂S₄ trigonal prism; 1 more S at 3.70 Å]", "Y2 and Y3": "1 N at 2.17 Å and 5 S at 2.67 to 2.93 Å [YNS₅ octahedron, uneven bonds, angles 75 to 118°]", "N": "4 Y (2 at 2.17, 1 at 2.23 and 1 at 2.27 Å)", "S1 and S3": "5 Y at 2.69 to 3.12 Å", "S2": "4 Y at 2.67 to 2.86 Å"}, "shortest_distances_of_other_pairs_Å": {"Y–Y": 3.41}, "lowest_mixture_of_other_formulas": [{"formula": "Y4N2S3", "space_group": "C2/m", "share_of_atoms": 0.643, "formation_energy_eV_per_atom": -2.239, "structure_is_from": "the Materials Project"}, {"formula": "Y2S3", "space_group": "Ia-3", "share_of_atoms": 0.357, "formation_energy_eV_per_atom": -2.408, "structure_is_by_analogy": true}], "energy_above_that_mixture_meV_per_atom": 42}, "structure": {"cell": {"a": 7.379, "b": 11.22, "c": 7.841, "beta": 106.14}, "sites": [["Y", "4e", 0.1247, 0.0404, 0.3558], ["Y", "4e", 0.2673, 0.7205, 0.1403], ["Y", "4e", 0.3295, 0.0971, 0.8164], ["N", "4e", 0.1773, 0.5354, 0.128], ["S", "4e", 0.0022, 0.7267, 0.8048], ["S", "4e", 0.296, 0.5278, 0.5964], ["S", "4e", 0.4536, 0.1996, 0.5359]], "relaxed_in": "r²SCAN", "before_relaxation": {"source": "a guess, made by putting other elements into another crystal's structure, and relaxing or resizing it with learned potentials", "space_group": "P2_1/c", "cell": {"a": 7.414, "b": 11.236, "c": 7.842, "beta": 106.52}, "sites": [["Y", "4e", 0.1224, 0.0389, 0.356], ["Y", "4e", 0.2675, 0.7212, 0.1413], ["Y", "4e", 0.3301, 0.0977, 0.8165], ["N", "4e", 0.1781, 0.5358, 0.1284], ["S", "4e", 0.0017, 0.7257, 0.8027], ["S", "4e", 0.2951, 0.5276, 0.5961], ["S", "4e", 0.4555, 0.1995, 0.5364]]}}, "notes_on_the_results": {"notes": ["Through its 2 N and 4 S, Y1 shares edges with 7 Y, and corners with 7 Y (Y–S–Y 115 to 163°). Through its 1 N and 5 S, Y2 shares a face with 1 Y, edges with 5 Y, and corners with 9 Y (Y–N/S–Y 108 to 150°). Through its 1 N and 5 S, Y3 shares a face with 1 Y, edges with 4 Y, and corners with 10 Y (Y–N/S–Y 108 to 149°).", "Another structure of this formula, one built by analogy with a form of Dy₃NS₃, in space group Pnma, lies 34 meV per atom below the crystal. That structure has a formation energy of −2.291 eV per atom and 21.0 Å³ per atom, and is listed with 28 atoms in its primitive cell. On its own mesh of k-points, that structure's gap is 1.8 eV in r²SCAN.", "The Y₂S₃ in the mixture lies 9 meV per atom below a measured form, which is in space group P2_1/m (COD 4030479).", "The relaxed crystal is itself among the listed phases, one built by analogy with a form of Y₃NTe₃.", "No moments survive from a start with parallel spins.", "The band gap is indirect, from Γ to a point near k = (0.35, 0, 0.04). The least direct gap lies at Γ. Here k is in the reciprocal axes of the conventional cell."]}, "run_times": {"relaxation_and_ground_state": ["The learned potential PET-MAD, first guess at the structure, which DFT may not use (28 atoms): 14 s on 4 vCPUs (AMD EPYC).", "r²SCAN single point, 2 runs (28 atoms): 12 s (20 k-points, spin-polarised) and 15 s (60 k-points) on 16 vCPUs (AMD EPYC).", "r²SCAN relaxation (28 atoms, 20 k-points, 5 steps): 12 s on 16 vCPUs (AMD EPYC).", "r²SCAN single point with band energies, 3 runs (28 atoms, 20 k-points): from 10 s (bands at 10 k-points) to 24 s (bands at 68 k-points) on 16 vCPUs (AMD EPYC), summing to 46 s.", "Together these used 24 vCPU-minutes."]}}